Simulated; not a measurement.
{"formula": "C10H8CoN8O2", "space_group": "P-1", "property": "band gap", "method": {"name": "HSE06, without phonons or spin–orbit coupling", "program": "dft", "known_error": "In our tests on 44 magnetic insulators of 3d metals, HSE06 missed the measured gap, mostly an edge of absorption, by 0.7 eV on average, and was usually too wide."}, "notes": ["Whether the gap is direct is judged in the zone of the magnetic cell, which is twice as large as the crystal's primitive cell and folds its bands.", "Excitations within a partly filled d shell can absorb light far below this gap.", "The remaining notes are on the crystal's structure and ground state.", "r²SCAN+rVV10 can choose the wrong magnetic order, or give one to a crystal that really has none."], "caution": "The crystal's structure or ground state is in some doubt; see the notes after the results.", "structure": {"cell": {"a": 7.191, "b": 8.929, "c": 10.458, "alpha": 71.32, "beta": 72.94, "gamma": 69.03}, "sites": [["Co", "1a", 0, 0, 0], ["Co", "1g", 0, 0.5, 0.5], ["C", "2i", 0.0165, 0.3342, 0.8168], ["C", "2i", 0.0623, 0.9484, 0.7109], ["C", "2i", 0.1022, 0.7836, 0.5703], ["C", "2i", 0.1094, 0.3, 0.0162], ["C", "2i", 0.3898, 0.1629, 0.3595], ["C", "2i", 0.4058, 0.67, 0.8654], ["C", "2i", 0.482, 0.9295, 0.2476], ["C", "2i", 0.486, 0.0929, 0.2491], ["C", "2i", 0.4977, 0.4002, 0.2452], ["C", "2i", 0.4964, 0.4385, 0.7492], ["O", "2i", 0.3101, 0.371, 0.4676], ["O", "2i", 0.3132, 0.8861, 0.9691], ["N", "2i", 0.0003, 1.0079, 0.8054], ["N", "2i", 0.0122, 0.6006, 0.2942], ["N", "2i", 0.045, 0.2452, 0.9394], ["N", "2i", 0.076, 0.688, 0.5285], ["N", "2i", 0.1464, 0.8947, 0.6008], ["N", "2i", 0.166, 0.3392, 0.0908], ["N", "2i", 0.3961, 0.3123, 0.3587], ["N", "2i", 0.4089, 0.8213, 0.8635], ["H", "2i", 0.3056, 0.1009, 0.4525], ["H", "2i", 0.3204, 0.6084, 0.958], ["H", "2i", 0.3492, 0.6404, 0.2774], ["H", "2i", 0.368, 0.1596, 0.7476], ["H", "2i", 0.3735, 0.8862, 0.3366], ["H", "2i", 0.4202, 0.379, 0.8486], ["H", "2i", 0.417, 0.4555, 0.6684], ["H", "2i", 0.441, 0.9362, 0.1528]], "relaxed_in": "r²SCAN+rVV10", "starting_structure": "a measured one from the Crystallography Open Database"}, "values": {"band_gap_eV": 2.94, "gap_type": "indirect", "least_direct_gap_eV": 2.98}, "ground_state": {"method": "r²SCAN+rVV10", "program": "dft", "energy_above_hull_meV_per_atom": 370, "band_gap_eV": 1.39, "magnetic_order": "antiferromagnetic"}, "notes_on_the_results": {"notes": ["The remaining notes are on the crystal's structure and ground state.", "Its volume ends 6% smaller than in the measured structure from which it began."]}, "run_times": {"this_property": ["HSE06 single point with band energies (116 atoms, 4 k-points, bands at 8 k-points, spin-polarised): 2.6 min on 32 vCPUs (AMD EPYC)."]}}